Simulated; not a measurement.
{"material": "amorphous Ti₀.₉Ta₀.₁O₂.₀₅ on 3C-SiC", "family": "amorphous insulators on silicon, germanium and other cubic channels", "design": {"channel": "3C-SiC", "host": "Ti", "guest": "Ta", "share": 0.1, "nitrogen": 0}, "what": "one periodic stack of amorphous Ti₀.₉Ta₀.₁O₂.₀₅ and 3C-SiC(001), with two interfaces", "formula": "Ta2Ti22C60O69Si70", "method": "A stack is periodic, with two abrupt interfaces on 3C-SiC(001), and has no native oxide, interlayer, hydrogen or fixed charge. Both of the channel's faces end in Si. The insulator has just enough extra anions to take the electrons of the faces' cut bonds. The insulator was melted and quenched between the faces by the learned potential PET-MAD, with every mass set to 25 u, under restraints that keep the channel whole, its back bonds free of anions, the anions apart and the film unpolarised. Then r²SCAN relaxed it for up to about eight steps at one k-point, with the channel's inner planes held, and lined up the two sides by the potentials at their atoms. The insulator's edges are medians over 6 cells of the glass alone, which PET-MAD quenched and r²SCAN relaxed. They are from PBE0 with 1/ε∞ of exact exchange, in one snapshot of PET-MAD's zero-point and 300 K vibrations. The channel's edges are HSE06's at r²SCAN's lattice, with the valence edge raised as spin–orbit coupling raises r²SCAN's. The code is our DFT code, but for the channel's lattice and spin–orbit shift and the glass's ε∞, which are VASP's.", "check_against_measurements": {"summary": "This method failed its check, against internal photoemission from one group on 12 channels and photoemission from seven groups on silicon. Between channels, a change in the insulator's conduction edge over the channel's valence edge was 0.68 eV off (root mean square), where 0.5 was allowed and predicting no change gives 0.70. A change of insulator was 0.69 eV off for electrons, against 0.64, and 0.87 for holes, against 0.92. Without silica, both were about twice as far off as predicting no change. Against internal photoemission, the conduction edges of insulators other than silica lay 0.5 eV too low on silicon, on average, and 0.5 eV too high on germanium. Barriers for holes were 0.7 eV too high on average, and Al₂O₃'s and HfO₂'s on silicon 0.9 to 2.3 eV too high. Nine of the alloy channels weren't compared, SiGe among them. The channel's gap, which the barrier for electrons subtracts, is unchecked, as are the density, the permittivity and the bonds.", "properties": {}}, "caveats": ["The potential feels no long-range field, and it sets where the ions near the interface end up, and so the interface's dipole. Melting eight pairs again in r²SCAN moved their mean barriers by up to 0.7 eV, and the standard errors leave that out.", "A stack has a gap if r²SCAN gives it over 0.3 eV at its one k-point. The others are averaged in, and the mean is unsound if they are the majority.", "By our own rule, a cell is partly crystallised if its cations' strongest Bragg peak is over half a perfect crystal's. Glassy ones have 0.15 to 0.4 of it, and some lie between.", "The hybrid's gaps of these glasses can miss those of real films by about 2 eV either way. Silica's is 9.9 eV against a measured 8.9 (Afanas'ev and Stesmans, 2000)."], "this_stack": {"electron_barrier_ev": 1.043, "hole_barrier_ev": 1.389, "r2scan_gap_at_one_k_point_ev": 2.386}, "mean_of_all_stacks": {"electron_barrier_ev": 0.853, "hole_barrier_ev": 1.579, "percent_with_a_gap": 100.0}, "partly_crystallised": false, "strongest_bragg_peak_of_the_cations": 0.321, "mean_atom_of_the_channel_faces": {"bonds_to_insulator_anions": 2.0, "bonds_to_insulator_cations": 0.0, "bonds_along_the_face": 0.0, "share_with_under_four_bonds": 0.0}, "largest_force_left_ev_angstrom": 0.143, "quench_ps": 13.8, "structure_from_learned_potential": {"lattice_angstrom": [[8.708, 4.354, 0.0], [-4.354, 8.708, 0.0], [0.0, 0.0, 28.679]], "sites_fractional": [["Si", 0.9591, 0.9849, 0.4586], ["Si", 0.3174, 0.1116, 0.4653], ["Si", 0.2316, 0.4175, 0.4611], ["Si", 0.5249, 0.5079, 0.4508], ["Si", 0.392, 0.7991, 0.4541], ["Si", 0.6768, 0.8935, 0.4515], ["Si", 0.6005, 0.1995, 0.4502], ["Si", 0.8746, 0.2976, 0.456], ["Si", 0.8066, 0.6021, 0.4529], ["Si", 0.098, 0.7022, 0.4551], ["C", 0.2521, 0.2551, 0.4241], ["C", 0.3421, 0.9561, 0.4209], ["C", 0.452, 0.6528, 0.416], ["C", 0.5547, 0.3527, 0.4146], ["C", 0.6433, 0.0472, 0.4143], ["C", 0.7465, 0.7481, 0.4159], ["C", 0.8498, 0.4493, 0.4162], ["C", 0.9443, 0.1473, 0.4212], ["C", 0.0414, 0.851, 0.4188], ["C", 0.1536, 0.5493, 0.42], ["Si", 0.0996, 0.2003, 0.3835], ["Si", 0.1949, 0.9038, 0.3815], ["Si", 0.3009, 0.6001, 0.3794], ["Si", 0.3992, 0.3011, 0.3801], ["Si", 0.4923, 0.9998, 0.3792], ["Si", 0.5995, 0.7002, 0.3779], ["Si", 0.7027, 0.4011, 0.3775], ["Si", 0.7977, 0.0983, 0.3791], ["Si", 0.8973, 0.7993, 0.3789], ["Si", 0.0029, 0.4975, 0.3803], ["C", 0.15, 0.05, 0.3416], ["C", 0.45, 0.15, 0.3416], ["C", 0.35, 0.45, 0.3416], ["C", 0.65, 0.55, 0.3416], ["C", 0.55, 0.85, 0.3416], ["C", 0.85, 0.95, 0.3416], ["C", 0.75, 0.25, 0.3416], ["C", 0.05, 0.35, 0.3416], ["C", 0.95, 0.65, 0.3416], ["C", 0.25, 0.75, 0.3416], ["Si", 0.0, 0.0, 0.3036], ["Si", 0.3, 0.1, 0.3036], ["Si", 0.2, 0.4, 0.3036], ["Si", 0.5, 0.5, 0.3036], ["Si", 0.4, 0.8, 0.3036], ["Si", 0.7, 0.9, 0.3036], ["Si", 0.6, 0.2, 0.3036], ["Si", 0.9, 0.3, 0.3036], ["Si", 0.8, 0.6, 0.3036], ["Si", 0.1, 0.7, 0.3036], ["C", 0.25, 0.25, 0.2657], ["C", 0.35, 0.95, 0.2657], ["C", 0.45, 0.65, 0.2657], ["C", 0.55, 0.35, 0.2657], ["C", 0.65, 0.05, 0.2657], ["C", 0.75, 0.75, 0.2657], ["C", 0.85, 0.45, 0.2657], ["C", 0.95, 0.15, 0.2657], ["C", 0.05, 0.85, 0.2657], ["C", 0.15, 0.55, 0.2657], ["Si", 0.1, 0.2, 0.2277], ["Si", 0.2, 0.9, 0.2277], ["Si", 0.3, 0.6, 0.2277], ["Si", 0.4, 0.3, 0.2277], ["Si", 0.5, 1.0, 0.2277], ["Si", 0.6, 0.7, 0.2277], ["Si", 0.7, 0.4, 0.2277], ["Si", 0.8, 0.1, 0.2277], ["Si", 0.9, 0.8, 0.2277], ["Si", 1.0, 0.5, 0.2277], ["C", 0.15, 0.05, 0.1898], ["C", 0.45, 0.15, 0.1898], ["C", 0.35, 0.45, 0.1898], ["C", 0.65, 0.55, 0.1898], ["C", 0.55, 0.85, 0.1898], ["C", 0.85, 0.95, 0.1898], ["C", 0.75, 0.25, 0.1898], ["C", 0.05, 0.35, 0.1898], ["C", 0.95, 0.65, 0.1898], ["C", 0.25, 0.75, 0.1898], ["Si", 0.0, 0.0, 0.1518], ["Si", 0.3, 0.1, 0.1518], ["Si", 0.2, 0.4, 0.1518], ["Si", 0.5, 0.5, 0.1518], ["Si", 0.4, 0.8, 0.1518], ["Si", 0.7, 0.9, 0.1518], ["Si", 0.6, 0.2, 0.1518], ["Si", 0.9, 0.3, 0.1518], ["Si", 0.8, 0.6, 0.1518], ["Si", 0.1, 0.7, 0.1518], ["C", 0.25, 0.25, 0.1139], ["C", 0.35, 0.95, 0.1139], ["C", 0.45, 0.65, 0.1139], ["C", 0.55, 0.35, 0.1139], ["C", 0.65, 0.05, 0.1139], ["C", 0.75, 0.75, 0.1139], ["C", 0.85, 0.45, 0.1139], ["C", 0.95, 0.15, 0.1139], ["C", 0.05, 0.85, 0.1139], ["C", 0.15, 0.55, 0.1139], ["Si", 0.1012, 0.2018, 0.0754], ["Si", 0.2043, 0.9023, 0.0742], ["Si", 0.3005, 0.6002, 0.0769], ["Si", 0.3997, 0.2986, 0.0768], ["Si", 0.496, 0.9972, 0.0741], ["Si", 0.5994, 0.6976, 0.0755], ["Si", 0.7017, 0.397, 0.0769], ["Si", 0.8003, 0.0988, 0.0763], ["Si", 0.8999, 0.8007, 0.0763], ["Si", 0.9987, 0.5025, 0.0768], ["C", 0.1569, 0.0548, 0.0343], ["C", 0.448, 0.151, 0.0373], ["C", 0.3502, 0.4495, 0.0399], ["C", 0.6532, 0.5445, 0.0393], ["C", 0.5442, 0.844, 0.0343], ["C", 0.8502, 0.9495, 0.0382], ["C", 0.7508, 0.2477, 0.0386], ["C", 0.0479, 0.3551, 0.0391], ["C", 0.9497, 0.652, 0.0383], ["C", 0.2522, 0.7479, 0.0375], ["Si", 0.9997, 0.0042, 0.0014], ["Si", 0.2997, 0.1356, 0.9948], ["Si", 0.1943, 0.4181, 0.0032], ["Si", 0.5074, 0.4797, 0.0036], ["Si", 0.4027, 0.7605, 0.9958], ["Si", 0.7009, 0.8956, 0.0008], ["Si", 0.6029, 0.1918, 0.0017], ["Si", 0.8996, 0.3016, 0.002], ["Si", 0.8003, 0.5981, 0.0018], ["Si", 0.0978, 0.7073, 0.0016], ["O", 0.7821, 0.0761, 0.7212], ["O", 0.4205, 0.8344, 0.7624], ["Ti", 0.3529, 0.4536, 0.5565], ["O", 0.9496, 0.1532, 0.9762], ["O", 0.335, 0.8109, 0.9474], ["Ti", 0.7999, 0.3521, 0.6474], ["O", 0.4649, 0.6148, 0.9738], ["O", 0.8511, 0.4232, 0.5928], ["O", 0.7422, 0.2137, 0.8086], ["O", 0.3337, 0.8199, 0.6523], ["Ti", 0.2022, 0.5462, 0.7101], ["O", 0.179, 0.376, 0.6902], ["O", 0.6249, 0.3018, 0.7316], ["O", 0.6539, 0.0454, 0.9753], ["O", 0.7508, 0.7461, 0.9756], ["O", 0.548, 0.3927, 0.8514], ["Ti", 0.8526, 0.0837, 0.7795], ["Ti", 0.8748, 0.0368, 0.6513], ["O", 0.3853, 0.5842, 0.6964], ["O", 0.9563, 0.3595, 0.4987], ["O", 0.3913, 0.4654, 0.4819], ["O", 0.8088, 0.941, 0.481], ["O", 0.9557, 0.2414, 0.6603], ["O", 0.9599, 0.9243, 0.8055], ["O", 0.8128, 0.8555, 0.6507], ["O", 0.9673, 0.1048, 0.8775], ["Ti", 0.2123, 0.7084, 0.6083], ["O", 0.6972, 0.1783, 0.642], ["O", 0.3627, 0.6232, 0.5806], ["O", 0.7836, 0.4811, 0.6937], ["O", 0.1477, 0.5615, 0.9749], ["O", 0.0363, 0.9873, 0.507], ["Ta", 0.8067, 0.7574, 0.8107], ["O", 0.0812, 0.2628, 0.5796], ["O", 0.501, 0.1226, 0.8444], ["O", 0.4989, 0.1051, 0.7616], ["Ti", 0.5039, 0.2585, 0.6083], ["Ti", 0.1455, 0.2571, 0.6407], ["O", 0.1757, 0.8609, 0.5769], ["O", 0.4876, 0.4641, 0.77], ["Ti", 0.5945, 0.1284, 0.7033], ["Ti", 0.1149, 0.0366, 0.5611], ["O", 0.4723, 0.1557, 0.4816], ["O", 0.5342, 0.9483, 0.6831], ["O", 0.2067, 0.084, 0.632], ["Ti", 0.3858, 0.0079, 0.6402], ["Ti", 0.9984, 0.9191, 0.8677], ["O", 0.0983, 0.5677, 0.5858], ["O", 0.1034, 0.7307, 0.8724], ["O", 0.85, 0.4496, 0.9755], ["O", 0.2436, 0.2005, 0.854], ["O", 0.6633, 0.5541, 0.4806], ["O", 0.4214, 0.8898, 0.8575], ["O", 0.9507, 0.6506, 0.4816], ["O", 0.1884, 0.4232, 0.5161], ["Ti", 0.3492, 0.0745, 0.8821], ["O", 0.2469, 0.7476, 0.4812], ["O", 0.2379, 0.2825, 0.9736], ["Ti", 0.5139, 0.9561, 0.8026], ["O", 0.5373, 0.8451, 0.4809], ["O", 0.0096, 0.9568, 0.6907], ["O", 0.3656, 0.0795, 0.9466], ["O", 0.2492, 0.107, 0.5162], ["O", 0.6166, 0.6808, 0.7109], ["O", 0.0042, 0.1946, 0.7857], ["O", 0.1018, 0.672, 0.6732], ["O", 0.9506, 0.0346, 0.5949], ["O", 0.4703, 0.0739, 0.5905], ["O", 0.4337, 0.1808, 0.6699], ["Ti", 0.9397, 0.7876, 0.6902], ["O", 0.3188, 0.3399, 0.6074], ["O", 0.6328, 0.6734, 0.8212], ["O", 0.0704, 0.4146, 0.8608], ["O", 0.6977, 0.9383, 0.7998], ["O", 0.7329, 0.243, 0.4805], ["Ti", 0.57, 0.2669, 0.8011], ["O", 0.5802, 0.4129, 0.6456], ["O", 0.8597, 0.7543, 0.7458], ["O", 0.5545, 0.3381, 0.9753], ["Ti", 0.4597, 0.7784, 0.704], ["O", 0.842, 0.8211, 0.8749], ["O", 0.046, 0.8545, 0.9743], ["Ta", 0.5848, 0.4883, 0.7061], ["O", 0.1653, 0.5652, 0.7713], ["Ti", 0.0628, 0.2338, 0.8444], ["O", 0.9237, 0.6064, 0.8197], ["Ti", 0.2868, 0.7817, 0.8864], ["O", 0.5184, 0.364, 0.5562], ["O", 0.328, 0.6145, 0.8532], ["Ti", 0.0102, 0.4218, 0.5568], ["O", 0.1933, 0.9553, 0.8838], ["Ti", 0.1035, 0.5742, 0.8324], ["Ti", 0.492, 0.5493, 0.8263]]}, "structure_after_r2scan": {"lattice_angstrom": [[8.708, 4.354, 0.0], [-4.354, 8.708, 0.0], [0.0, 0.0, 28.679]], "sites_fractional": [["Si", 0.9607, 0.9855, 0.4592], ["Si", 0.32, 0.1084, 0.4641], ["Si", 0.2343, 0.4162, 0.4593], ["Si", 0.5252, 0.5082, 0.4507], ["Si", 0.3934, 0.7989, 0.4536], ["Si", 0.6778, 0.8937, 0.4511], ["Si", 0.6013, 0.1999, 0.4498], ["Si", 0.8769, 0.2969, 0.457], ["Si", 0.807, 0.6022, 0.4528], ["Si", 0.0994, 0.7013, 0.4545], ["C", 0.2532, 0.2537, 0.4237], ["C", 0.3439, 0.9555, 0.4203], ["C", 0.4526, 0.6526, 0.4159], ["C", 0.5551, 0.3533, 0.4146], ["C", 0.6441, 0.0475, 0.4142], ["C", 0.7472, 0.748, 0.4157], ["C", 0.8518, 0.4485, 0.4171], ["C", 0.946, 0.1474, 0.4218], ["C", 0.0429, 0.8518, 0.4193], ["C", 0.1547, 0.5486, 0.4195], ["Si", 0.1001, 0.2, 0.3834], ["Si", 0.1958, 0.9037, 0.3814], ["Si", 0.3017, 0.6002, 0.3793], ["Si", 0.4002, 0.301, 0.3801], ["Si", 0.4937, 0.9999, 0.3791], ["Si", 0.6001, 0.7002, 0.3779], ["Si", 0.7037, 0.401, 0.3779], ["Si", 0.7986, 0.0985, 0.3795], ["Si", 0.898, 0.7999, 0.3792], ["Si", 0.0033, 0.4974, 0.3804], ["C", 0.15, 0.05, 0.3416], ["C", 0.45, 0.15, 0.3416], ["C", 0.35, 0.45, 0.3416], ["C", 0.65, 0.55, 0.3416], ["C", 0.55, 0.85, 0.3416], ["C", 0.85, 0.95, 0.3416], ["C", 0.75, 0.25, 0.3416], ["C", 0.05, 0.35, 0.3416], ["C", 0.95, 0.65, 0.3416], ["C", 0.25, 0.75, 0.3416], ["Si", 0.0, 0.0, 0.3036], ["Si", 0.3, 0.1, 0.3036], ["Si", 0.2, 0.4, 0.3036], ["Si", 0.5, 0.5, 0.3036], ["Si", 0.4, 0.8, 0.3036], ["Si", 0.7, 0.9, 0.3036], ["Si", 0.6, 0.2, 0.3036], ["Si", 0.9, 0.3, 0.3036], ["Si", 0.8, 0.6, 0.3036], ["Si", 0.1, 0.7, 0.3036], ["C", 0.25, 0.25, 0.2657], ["C", 0.35, 0.95, 0.2657], ["C", 0.45, 0.65, 0.2657], ["C", 0.55, 0.35, 0.2657], ["C", 0.65, 0.05, 0.2657], ["C", 0.75, 0.75, 0.2657], ["C", 0.85, 0.45, 0.2657], ["C", 0.95, 0.15, 0.2657], ["C", 0.05, 0.85, 0.2657], ["C", 0.15, 0.55, 0.2657], ["Si", 0.1, 0.2, 0.2277], ["Si", 0.2, 0.9, 0.2277], ["Si", 0.3, 0.6, 0.2277], ["Si", 0.4, 0.3, 0.2277], ["Si", 0.5, 1.0, 0.2277], ["Si", 0.6, 0.7, 0.2277], ["Si", 0.7, 0.4, 0.2277], ["Si", 0.8, 0.1, 0.2277], ["Si", 0.9, 0.8, 0.2277], ["Si", 1.0, 0.5, 0.2277], ["C", 0.15, 0.05, 0.1898], ["C", 0.45, 0.15, 0.1898], ["C", 0.35, 0.45, 0.1898], ["C", 0.65, 0.55, 0.1898], ["C", 0.55, 0.85, 0.1898], ["C", 0.85, 0.95, 0.1898], ["C", 0.75, 0.25, 0.1898], ["C", 0.05, 0.35, 0.1898], ["C", 0.95, 0.65, 0.1898], ["C", 0.25, 0.75, 0.1898], ["Si", 0.0, 0.0, 0.1518], ["Si", 0.3, 0.1, 0.1518], ["Si", 0.2, 0.4, 0.1518], ["Si", 0.5, 0.5, 0.1518], ["Si", 0.4, 0.8, 0.1518], ["Si", 0.7, 0.9, 0.1518], ["Si", 0.6, 0.2, 0.1518], ["Si", 0.9, 0.3, 0.1518], ["Si", 0.8, 0.6, 0.1518], ["Si", 0.1, 0.7, 0.1518], ["C", 0.25, 0.25, 0.1139], ["C", 0.35, 0.95, 0.1139], ["C", 0.45, 0.65, 0.1139], ["C", 0.55, 0.35, 0.1139], ["C", 0.65, 0.05, 0.1139], ["C", 0.75, 0.75, 0.1139], ["C", 0.85, 0.45, 0.1139], ["C", 0.95, 0.15, 0.1139], ["C", 0.05, 0.85, 0.1139], ["C", 0.15, 0.55, 0.1139], ["Si", 0.1016, 0.2016, 0.075], ["Si", 0.2042, 0.9021, 0.074], ["Si", 0.3006, 0.5998, 0.0767], ["Si", 0.3995, 0.2984, 0.0766], ["Si", 0.4965, 0.9974, 0.0742], ["Si", 0.5999, 0.6972, 0.0755], ["Si", 0.7019, 0.3971, 0.0766], ["Si", 0.8007, 0.0988, 0.076], ["Si", 0.9003, 0.8006, 0.0759], ["Si", 0.9989, 0.5022, 0.0764], ["C", 0.1574, 0.0545, 0.0338], ["C", 0.4483, 0.1505, 0.037], ["C", 0.3504, 0.4491, 0.0397], ["C", 0.6533, 0.5446, 0.0391], ["C", 0.5457, 0.844, 0.0348], ["C", 0.8512, 0.9494, 0.0377], ["C", 0.7512, 0.2478, 0.0383], ["C", 0.0482, 0.3547, 0.0387], ["C", 0.9502, 0.6522, 0.0378], ["C", 0.2527, 0.7478, 0.0372], ["Si", 0.0004, 0.0043, 0.0006], ["Si", 0.3011, 0.1347, 0.9941], ["Si", 0.1953, 0.4164, 0.0029], ["Si", 0.5072, 0.4798, 0.0037], ["Si", 0.4056, 0.7614, 0.9971], ["Si", 0.7013, 0.8955, 0.0007], ["Si", 0.6031, 0.1922, 0.0016], ["Si", 0.8999, 0.3017, 0.0016], ["Si", 0.8004, 0.598, 0.0015], ["Si", 0.0989, 0.7064, 0.001], ["O", 0.7974, 0.081, 0.7213], ["O", 0.4647, 0.814, 0.7619], ["Ti", 0.3458, 0.4618, 0.5569], ["O", 0.9489, 0.1533, 0.9757], ["O", 0.3465, 0.8171, 0.9479], ["Ti", 0.8225, 0.3368, 0.6502], ["O", 0.4645, 0.6148, 0.9738], ["O", 0.8772, 0.4195, 0.5979], ["O", 0.8093, 0.1777, 0.8074], ["O", 0.3593, 0.8181, 0.6501], ["Ti", 0.229, 0.5415, 0.7106], ["O", 0.1984, 0.3707, 0.6922], ["O", 0.6198, 0.2965, 0.7411], ["O", 0.6531, 0.0451, 0.9752], ["O", 0.7501, 0.746, 0.9753], ["O", 0.5955, 0.374, 0.8414], ["Ti", 0.9157, 0.0518, 0.7721], ["Ti", 0.8876, 0.0328, 0.6565], ["O", 0.4045, 0.5786, 0.6906], ["O", 0.9548, 0.3491, 0.5025], ["O", 0.3908, 0.4675, 0.4819], ["O", 0.8101, 0.9394, 0.4805], ["O", 0.9801, 0.2291, 0.6635], ["O", 0.0069, 0.8946, 0.8069], ["O", 0.852, 0.844, 0.656], ["O", 0.0301, 0.0868, 0.8788], ["Ti", 0.2368, 0.7056, 0.6098], ["O", 0.7276, 0.1633, 0.6444], ["O", 0.3834, 0.6315, 0.5765], ["O", 0.8054, 0.4549, 0.7002], ["O", 0.1491, 0.56, 0.9747], ["O", 0.0294, 0.9916, 0.5097], ["Ta", 0.8485, 0.7376, 0.8156], ["O", 0.0978, 0.247, 0.5803], ["O", 0.5652, 0.0865, 0.8508], ["O", 0.5417, 0.0733, 0.7669], ["Ti", 0.5085, 0.268, 0.6072], ["Ti", 0.1657, 0.2498, 0.643], ["O", 0.1793, 0.8494, 0.5784], ["O", 0.5112, 0.5171, 0.7663], ["Ti", 0.6103, 0.1232, 0.7075], ["Ti", 0.1219, 0.03, 0.5615], ["O", 0.4723, 0.158, 0.481], ["O", 0.5564, 0.9455, 0.6829], ["O", 0.2265, 0.0764, 0.6357], ["Ti", 0.4101, 0.0095, 0.6404], ["Ti", 0.0451, 0.9002, 0.8692], ["O", 0.145, 0.5376, 0.5888], ["O", 0.1422, 0.7101, 0.8756], ["O", 0.8501, 0.4498, 0.9752], ["O", 0.307, 0.1798, 0.8492], ["O", 0.6636, 0.5548, 0.4801], ["O", 0.4768, 0.8583, 0.8619], ["O", 0.9523, 0.6495, 0.4809], ["O", 0.1887, 0.418, 0.5142], ["Ti", 0.3962, 0.0522, 0.8824], ["O", 0.248, 0.7475, 0.4804], ["O", 0.2393, 0.2814, 0.9732], ["Ti", 0.5647, 0.9163, 0.8054], ["O", 0.5383, 0.8456, 0.4802], ["O", 0.0158, 0.9606, 0.7097], ["O", 0.3682, 0.0788, 0.9455], ["O", 0.2543, 0.0908, 0.5153], ["O", 0.6458, 0.6742, 0.6992], ["O", 0.0653, 0.1612, 0.7827], ["O", 0.1295, 0.6728, 0.6747], ["O", 0.968, 0.0265, 0.6008], ["O", 0.4849, 0.0811, 0.5899], ["O", 0.4553, 0.1776, 0.6715], ["Ti", 0.9734, 0.7829, 0.6976], ["O", 0.3297, 0.339, 0.6096], ["O", 0.6685, 0.6704, 0.827], ["O", 0.1219, 0.3867, 0.8569], ["O", 0.7482, 0.913, 0.7955], ["O", 0.7332, 0.243, 0.48], ["Ti", 0.6328, 0.219, 0.8069], ["O", 0.6059, 0.3972, 0.6477], ["O", 0.8918, 0.7189, 0.7488], ["O", 0.5542, 0.3383, 0.975], ["Ti", 0.4885, 0.7696, 0.701], ["O", 0.884, 0.8083, 0.8777], ["O", 0.0497, 0.855, 0.9731], ["Ta", 0.6116, 0.4821, 0.7075], ["O", 0.1993, 0.5644, 0.7724], ["Ti", 0.1224, 0.2061, 0.8413], ["O", 0.9599, 0.5818, 0.8241], ["Ti", 0.3272, 0.7601, 0.8873], ["O", 0.5168, 0.3741, 0.5562], ["O", 0.365, 0.5912, 0.8553], ["Ti", 0.0278, 0.4066, 0.5583], ["O", 0.2459, 0.9314, 0.8712], ["Ti", 0.1425, 0.5558, 0.8338], ["Ti", 0.5301, 0.5402, 0.8262]]}, "definitions": "The barrier for holes is the channel's valence edge less the insulator's, and that for electrons is the insulator's conduction edge less the channel's. By our own rule, the glass's valence edge passes over one filled level for every 20 anions, which in oxides usually puts it 0.2 to 0.7 eV under the highest, and with nitrogen can put it further. Its conduction edge passes over up to as many empty levels that are spread over fewer than ten atoms.", "run_times": ["r²SCAN and HSE06 on the channel's crystal in our DFT code (8 atoms): 9 s on 16 vCPUs (AMD EPYC).", "melt, quench and vibrations of the glass with PET-MAD, 6 runs (107 atoms): 2,342 to 2,543 s each on 4 vCPUs (AMD EPYC).", "r²SCAN relaxation of the glass in our DFT code, 6 runs (107 atoms): 296 to 766 s each on 16 vCPUs (AMD EPYC).", "levels of the glass in our DFT code, once with HSE06 and twice with dielectric-dependent PBE0, 6 runs (107 atoms): 340 to 568 s each on 16 vCPUs (AMD EPYC, Intel Xeon).", "melt and quench of the insulator on the channel with PET-MAD, 10 runs (223 atoms): 997 to 1,566 s each on 16 vCPUs (AMD EPYC).", "r²SCAN relaxation of the stack in our DFT code, 10 runs (223 atoms): 103 to 245 s each on 16 vCPUs (AMD EPYC, Intel Xeon)."]}